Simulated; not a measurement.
{"film": "Mo2N", "face": "β-Mo₂N(001)", "precursor": "MoO2Br2", "co_reactants": ["NH3"], "about": "A calculated cycle of thermal atomic layer deposition (ALD), in growth on one face of the film itself, so it says nothing of nucleation on another material. Its values are calculated, and use a measurement only where they say so. The precursor and the process may never have been tried, and volatility wasn't calculated. * marks an adsorbed species, (g) a gas and (s) a solid. Formulas show which atoms are joined, and no multiple bonds.", "caveat": "In rev-vdW-DF2's tests of this slab with Cl, CO and an adatom, a finer k-mesh than the energies' moved an energy of adsorption by up to 0.03 eV (1.3%), a wider cell (where the site was the same) by 0.01 eV (0.4%), and more held layers by 0.01 eV (0.6%), where the percentages are of those energies' mean size. In rev-vdW-DF2 3.5% of the bulk crystal's phonon modes are imaginary, down to 125i cm⁻¹, so it may distort, though this slab didn't. By that functional's static energies this ending would take up more N wherever the film is stable, so a lone fragment here binds to a face that would probably be partly covered. Vibrations are taken on a rigid slab, so by the reduced mass the stretch of a bond to one of its N, other than H's, can be a quarter or more too low. The film is taken to be this form of the crystal, though it may grow in another, or be amorphous.", "series": ["Thermal ALD on β-Mo₂N(001) with NH3, in which the metal's precursor changes", "Thermal ALD on β-Mo₂N(001) from MoO2Br2, in which the co-reactant changes", "Thermal ALD from MoO2Br2 and NH3, in which the film or its face changes"], "conditions": "MoO2Br2 at 10 Pa for 2 s, then NH3 at 100 Pa for 10 s, each followed by 5 s in vacuum.", "method": {"slab": "The slab was cut from the crystal at rev-vdW-DF2's lattice (a = 4.244, c = 7.987 Å), and is 10.3 Å thick, with its lowest 67% of atoms held and Mo and N outermost. In rev-vdW-DF2 it had the lowest surface energy of 12 endings with the film's own formula, of 8 low-index faces that aren't polar, each in its smallest cell.", "dft": "Plane-wave PAW DFT in our DFT code. Each adsorbed fragment and each step was calculated alone on a slab about 11 to 14 Å wide. Learned potentials proposed poses and paths, and rev-vdW-DF2 gave the structures and the adsorbates' harmonic vibrations. r²SCAN+rVV10, optB88-vdW and RPBE are single points on those. optB88-vdW is close kin to rev-vdW-DF2, so their agreement shows little. RPBE has no dispersion, and can leave a molecule unbound on those structures, which acts as a false barrier to its landing, so its kinetics means little for bulky precursors.", "network": "The steps were listed by rule: the loss of each ligand, the scissions of small fragments, chosen transfers of H and of ligands, and the ways to volatile products. A step outside that list may be faster. A metal complex or silane that any of our cycles doses is taken only in the pose in which it lands, even where a step makes it on the face. Some have a form that is lower by 0.2 to about 2 eV, so such a step can be far too slow. On a nitride the metal can also take one NH3, or a fragment of it, which may have fewer H as ligands leave. It keeps that while its other ligands leave in one assumed order. The metal and its N then join a nitride as at a kink, bare or with one adsorbed O, or in the further run with one halogen, and nitrides can grow in every run. No N bridges two adsorbed metal atoms, and the slab's own N can be bonded to, but leaves only by way of the solid. An amine or a hydrazine gives the metal N only by breaking on the face. For crowding, species with only N, H and the metal count as a co-reactant's, whichever reactant brought their N.", "rates": "Harmonic transition-state theory, on the adsorbates' own modes less a saddle's lowest, with those under 50 cm⁻¹ raised to that, and ideal gases with their full entropy. There's no tunnelling, and equivalent paths count once. Diffusion and a molecule's landing in its adsorbed state are assumed to have no barrier. An atom joins or leaves a solid, with no barrier, as a bare adatom. On a flat face a lone one usually lies well above the solid, so the last ligand may leave more easily at a real step or island. A metal atom can also do so with one of the face's O, as at a kink, and in a further run with one halogen. Either can give etching, which may or may not be real. Where DFT's layers of a compound film's own elements, or of Al or Zn, gather into islands, atoms also pass straight between those and the solids, which can speed etching as well as growth, though a step's values are a lone adatom's. Other atoms first have to leave theirs.", "simulation": "Our own mean-field rate equations, with 15 sites a nm² and nothing fitted to measurements, ran from the clean face for up to 100 cycles. Residues can go on building up for thousands, so even a growth that isn't marked as still changing may later fall, or stop. By-products never return, one with a metal, Si or B but no C or H leaves no faster than its vapour pressure in that functional allows (where it isn't also a reactant, and the calculated solids and 100 Pa of O2 can make it up; RPBE's is often many powers of ten above the others', and can give false etching), and the face keeps its structure. In a cycle, residues stay on top and block the face, and a solid that their chemical potentials favour is only noted. The precursor was also run by itself, on the steps that all its cycles on this face share, and once more with its metal's carbides, nitrides, oxides and phosphides free to grow and one atomic layer of the film within reach. Any carbon of its own can also become graphite, with no barrier, in a third such run, and in no other. In those three its own O, and its N except on a nitride, are crowded as its other fragments are. No other solid has a surface of its own, so the model can miss the growth of an oxide that ends a real window. The cycles ended sooner only where they repeated exactly, or were very slow to integrate. Any others are marked as still changing if their deposit varied by over 5% plus 0.005 atoms a nm² in the last 30, unless they swing. A swing's mean can depend on the time steps. The metal and each calculated compound of the film's two elements can grow, with no barrier to nucleation or to mixing, though a bare metal atom reaches a compound only through its pure solid, and one atomic layer of the earlier film can react in each cycle, or in the whole of a reactant's run by itself. Many windows rest on that depth. Bare foreign adatoms that are under 1e-20 a site name no solid, unless the face also holds islands of them, or bare carbon chains.", "crowding": "A fragment's binding weakens as in DFT's layers of it, or of one with the same two or more atoms other than H, and steeply beyond the densest, which a small cell can make too sharp for a large ligand. Any other, and NH3, is raised by the layer's spreading pressure times its van der Waals footprint, and if it's volatile by at most its binding. Any attraction in DFT's layers is left out, unless single atoms gather into islands. A gas with a calculated vapour pressure counts as volatile above 1e-4 Pa, a sharp switch that can itself start or stop the growth. Only this cycle's own layers lend their curves, so another cycle on this face may crowd the same fragment differently. A molecule that may lie on top of the layer takes almost no room, so one that evaporates slowly can pile up past a layer. A metal complex's saddle is raised as its reactants are, and any other by the mean of its two sides. There are no hydrogen bonds between unlike species, so NH3 and H2O are hindered too much. In 5678 of our rev-vdW-DF2 calculations of a fragment or a saddle in a layer of another, made after this rule was chosen, the mean rise was 0.52 eV, and 0.80 eV by this rule, whose mean error was 0.50 eV (77% of the rises' mean size). 40% of those layers were of O, CO, Cl or F, and 75% on pure metals. A full layer can jam, since a step's products need their whole size in it, which can give a false lack of growth. Growth can be very sensitive to those sizes: making one residue 7% smaller cut one cycle's a hundredfold, and giving fragments that differ only in H their own sizes, in place of one, moved some onsets by over 200 K, in several functionals alike. The model also assumes that H crowds only H, that bare metal atoms crowd only each other, that a co-reactant's own O, N, halogen, Si, B, Al or Zn species crowd only each other (but for O beside a halide or oxide precursor), and that all the rest crowd each other. In DFT's layers those groups do crowd each other. The assumption stands in for a real layer's defects and for reactions on top of it, so the groups' amounts can add up to more than a real face holds. One further run has a single group."}, "checks_against_measurements": ["This model missed our pass mark against published processes (70% of each outcome right, and temperatures within 50 K, better than guessing their median and 75% in order). So did an earlier version, whose cases guided its changes. It ran at its own doses, on flat faces, and is fitted to no case, but wasn't built blind to any. Growth counted, self-limited or not, at any temperature that the paper tried, unless one foreign solid stayed favoured. The figures are rev-vdW-DF2's. Its new cases are too few for a pass. Of 6 processes that grew the metal, it grew it in 3, but all of those are just old cases with one more dose. In 6 that grew an oxide or a nitride, it grew no metal, but nothing else either. For 7 precursors, its temperatures of decomposition were a mean 219 K from the published ones (42% of the absolute temperature; +162 K with its sign), or 120 K (23%; +40 K) if their carbon can become graphite, against 85 K for guessing their median. Many of the published ones are only upper bounds, and one is disputed. On the old cases, which are no test of the changes, it grew the metal in 19 of the 24 that did (RPBE in 4, and rev-vdW-DF2 in 2 if every adsorbate crowds every other), and wrongly in 3 of the 11 that didn't. It was off by 78 K (16%; +58 K) in 18 lowest reported temperatures of growth, against 47 K for guessing, and by 267 K (50%; +255 K) in 8 of decomposition, or 126 K (24%; +37 K) with graphite, against 86 K. Temperatures outside 50 to 650 °C count as those ends, and without graphite 9 of the 15 precursors didn't decompose below 650 °C. Most of the processes that grew the metal burn the ligands of Ru, Rh or Ir, and none confirms the model's growth from a chloride, or of a silicide or an aluminide.", "The model also missed our pass mark on published processes for Co, Cu, Ni, Pt, W and four nitrides, with no silicide or aluminide among them. They were listed beforehand, but the model was then changed after runs on closely related cycles, and a few weren't calculated. In rev-vdW-DF2 it grew the metal in 13 of 15 that did (7 if every adsorbate crowds every other, and 4 in RPBE), though two of those were only a Cu precursor's own decomposition. The count stayed at 13 until more of nitrogen's steps were added, which made it 14, but that came after these results had been seen, so the gain is no test. It grew the metal in just 2 of 12 more that had been set aside as poorer tests. It grew a conducting nitride in 2 of 10 that did, and only from 450 °C. Of 28 that gave an oxide, another nitride or nothing, it wrongly grew the conductor in 11 (4 with that crowding), and nothing in 14. With O₂ or O₃ as the only co-reactant, all 12 processes of Co, Cu, Ni and W really gave oxides, but it gave the metal in 7. It was off by a mean 122 K (23% of the absolute temperature; +89 K with its sign) in 11 lowest reported temperatures of growth, most of all on the nitrides, against 79 K for guessing their median. In 11 temperatures of decomposition, many only bounds and none on Cu or Ni, it was off by 264 K (51%; +264 K), or 135 K (26%; +84 K) with graphite, against 66 K. Those figures count as 650 °C the 2 that didn't grow below that, and the 7 that didn't decompose (1 with graphite).", "Against the tabulated enthalpies of 26 whole reactions of 12 precursors (halides, carbonyls and RuO₄), for each molecule of precursor, the mean absolute error was 1.57 eV (47% of the mean size) in rev-vdW-DF2, 1.59 (47%) in r²SCAN+rVV10, 1.94 (57%) in optB88-vdW and 1.76 (52%) in RPBE. Every one was too far uphill in every method, so the methods' spread doesn't show this error. VASP repeated three of them in all but RPBE, and was a further 0.05 to 0.36 eV uphill (2% to 13% of the error). In rev-vdW-DF2, 93 differences between them of over 0.3 eV (5.1 on average) were 15% off, and 95% had the right sign. So rev-vdW-DF2 missed our pass mark (0.5 eV and 15%). For 3 that burn two precursors' ligands, the mean absolute error was 5.53 eV (8.9% of the mean size) in rev-vdW-DF2, 4.46 (7.1%) in r²SCAN+rVV10, 5.67 (9.1%) in optB88-vdW and 4.88 (7.8%) in RPBE. So rev-vdW-DF2 missed our pass mark (the same).", "Against 15 barriers of small molecules on Ru, Rh, Ir and NiAl, derived from measurements (three are those of functionals that match molecular beams, one of them RPBE), the mean absolute error was 0.41 eV (46% of the mean size) in rev-vdW-DF2, 0.50 (55%) in r²SCAN+rVV10, 0.35 (39%) in optB88-vdW and 0.16 (18%) in RPBE. On average rev-vdW-DF2 put the 7 from the gas 0.56 eV (77%) too low, the 5 splittings on the surface 0.29 eV (31%) too low and the 3 recombinations 0.28 eV (22%) too high. In rev-vdW-DF2, 29 differences between them of over 0.2 eV (0.87 on average) were 58% off, and 86% had the right sign. So rev-vdW-DF2 missed our pass mark (0.2 eV and 25%, with differences under 50% off and 85% right in sign). RPBE met it. Trends between faces are barely tested. No measured case had a halogen, a precursor or a large ligand, or was on Mo or a silicide.", "Against 9 binding energies of H, O and small molecules on Ru, Rh and Ir, derived from measurements, the mean absolute error was 0.33 eV (29% of the mean size) in rev-vdW-DF2, 0.49 (43%) in r²SCAN+rVV10, 0.33 (29%) in optB88-vdW and 0.29 (25%) in RPBE. In rev-vdW-DF2, all of them were too strong. RPBE's error is mostly that of NH₃ and two alkanes, which it binds too weakly or not at all. In rev-vdW-DF2, 7 differences between them of over 0.2 eV (0.61 on average) were 25% off, and 100% had the right sign. So rev-vdW-DF2 missed our pass mark (0.2 eV and 25%, with differences under 50% off and 85% right in sign). Trends between faces are barely tested. No measured case had a halogen, a precursor or a large ligand, or was on Mo or a compound."], "this_network": {"fragments": 75, "steps": {"with a saddle": 144, "with no saddle on their lowest proposed path": 5, "with an estimated top": 14, "dropped, since a fragment of theirs falls apart by itself": 5, "left out for want of a value": 5}, "layers": 10, "left_out": ["MoO2(HBr)(NH)Br* → MoO2(NH)Br* + HBr*", "MoO2(HBr)NBr* → MoO2NBr* + HBr*", "MoO2(NH3)Br2* → MoO2(HBr)(NH2)Br*", "MoO2(NH)Br2* → MoO2(HBr)NBr*", "MoO2NBr* + H* → MoO2N* + HBr*"]}, "how_steps_are_given": "Each functional's list is the reaction energy and the barrier (electronic, in eV), and log10 of the rate constant per second at 200, 300 and 400 °C. All are for the bare face, and count from reactants that lie apart, so crowding changes them. A rate is the constant times each reactant's coverage, and a landing's is for one site at its dose's pressure. The bonds and the prefactor are rev-vdW-DF2's, and the prefactor goes with the electronic barrier at 300 °C. The lists of fastest steps rank only scissions, chosen transfers and desorption, and not additions or most other reverse steps, which may be faster.", "cycle": {"simulation": "rev-vdW-DF2's at 450 °C", "outcome": "self-limited growth, off the film's composition", "its last cycle's balance for each Mo atom, to two figures, without traces but with side reactions, which an endless supply of gas can make huge": "2.5 MoO2Br2(g) + 1000 NH3(g) → MoN(s) + 1.5 MoOBr3(g) + 0.2 Br2(g) + 1500 H2(g) + 510 N2(g) + 3.5 H2O(g)", "doubt": "For its gases to leave at 450 °C, the model's crowding has to weaken their binding: MoOBr3's by at least 2.6 eV and Br2's by at least 3.2 eV. On a real face they may stay, or react in another way.", "route": "One closed route along that cycle's net flows, for one unit of MoN. Others run beside it, so its net reaction needn't be the balance.", "net": {"reaction": "3 MoO2Br2(g) + 8 NH3(g) → MoN(s) + 2 MoOBr3(g) + 8 H2(g) + 7/2 N2(g) + 4 H2O(g)", "electronic energy, and free energy at 200, 300 and 400 °C with each gas at 1 bar, in eV": {"rev-vdW-DF2": [6.12, 0.58, -0.22, -1.04], "r²SCAN+rVV10": [6.64, 1.1, 0.3, -0.52], "optB88-vdW": [5.9, 0.36, -0.44, -1.26], "RPBE": [6.79, 1.25, 0.46, -0.36]}, "agreement": "The functionals disagree on the sign at 300 °C, where they differ by up to 0.90 eV, or 254% of its mean size."}, "doses": [{"dose": "MoO2Br2", "sum": "3 MoO2Br2(g) + 2 Br* → 2 MoOBr3(g) + MoO2Br2* + 2 O*", "steps": [{"step": "MoO2Br2(g) → MoO2Br2*", "times": "3", "rev-vdW-DF2": [-5.51, 0.0, 3.7, 3.6, 3.6], "r²SCAN+rVV10": [-6.13, 0.0, 3.7, 3.6, 3.6], "optB88-vdW": [-5.53, 0.0, 3.7, 3.6, 3.6], "RPBE": [-3.61, 0.0, 3.7, 3.6, 3.6]}, {"step": "MoO2Br2* → MoOBr2* + O*", "times": "2", "note": "In DFT further bonds parted beyond its top.", "rev-vdW-DF2": [1.3, 1.61, -3.5, -0.5, 1.6], "r²SCAN+rVV10": [1.44, 1.64, -3.8, -0.8, 1.4], "optB88-vdW": [1.3, 1.59, -3.3, -0.3, 1.7], "RPBE": [1.35, 1.6, -3.4, -0.4, 1.7], "bonds_at_the_saddle": "Mo–O 3.30 Å", "log10_prefactor": 13.6}, {"step": "MoOBr2* + Br* → MoOBr3*", "times": "2", "rev-vdW-DF2": [-0.12, 0.1, 10.8, 11.0, 11.1], "r²SCAN+rVV10": [-0.16, 0.04, 11.4, 11.5, 11.6], "optB88-vdW": [-0.13, 0.08, 11.1, 11.2, 11.3], "RPBE": [-0.13, 0.09, 10.9, 11.0, 11.2], "bonds_at_the_saddle": "Mo–Br 3.38 Å", "log10_prefactor": 11.9}, {"step": "MoOBr3* → MoOBr3(g)", "times": "2", "rev-vdW-DF2": [5.67, 5.67, -39.9, -29.5, -22.3], "r²SCAN+rVV10": [6.1, 6.1, -44.5, -33.4, -25.6], "optB88-vdW": [5.65, 5.65, -39.7, -29.4, -22.1], "RPBE": [3.6, 3.6, -17.8, -11.3, -6.8], "log10_prefactor": 20.3}]}, {"dose": "NH3", "sum": "MoO2Br2* + 8 NH3(g) + 2 O* → MoN(s) + 8 H2(g) + 7/2 N2(g) + 4 H2O(g) + 2 Br*", "steps": [{"step": "NH3(g) → NH3*", "times": "8", "rev-vdW-DF2": [-1.28, 0.0, 5.3, 5.2, 5.2], "r²SCAN+rVV10": [-1.35, 0.0, 5.3, 5.2, 5.2], "optB88-vdW": [-1.3, 0.0, 5.3, 5.2, 5.2], "RPBE": [-0.73, 0.0, 5.3, 5.2, 5.2]}, {"step": "NH3* + O* → NH2* + OH*", "times": "8", "rev-vdW-DF2": [0.11, 0.2, 10.8, 10.9, 11.0], "r²SCAN+rVV10": [0.04, 0.15, 11.4, 11.4, 11.4], "optB88-vdW": [0.12, 0.22, 10.6, 10.8, 10.9], "RPBE": [0.17, 0.22, 10.4, 10.7, 10.8], "bonds_at_the_saddle": "N–H 1.38 Å, H–O 1.16 Å", "log10_prefactor": 12.7}, {"step": "2 OH* → H2O* + O*", "times": "4", "note": "Its lowest proposed path had no saddle. Any further barrier is the height of a pose on that path over the lowest one.", "rev-vdW-DF2": [0.31, 0.31, 10.7, 11.4, 11.9], "r²SCAN+rVV10": [0.37, 0.37, 10.0, 10.8, 11.4], "optB88-vdW": [0.32, 0.32, 10.6, 11.3, 11.8], "RPBE": [0.25, 0.25, 11.3, 11.9, 12.3], "log10_prefactor": 14.1}, {"step": "H2O* → H2O(g)", "times": "4", "rev-vdW-DF2": [0.82, 0.82, 7.2, 8.6, 9.5], "r²SCAN+rVV10": [0.92, 0.92, 6.1, 7.7, 8.7], "optB88-vdW": [0.83, 0.83, 7.1, 8.5, 9.4], "RPBE": [0.35, 0.35, 12.3, 12.7, 13.0], "log10_prefactor": 15.8}, {"step": "MoO2Br2* + NH2* → MoO2(NH2)Br2*", "times": "8", "note": "In DFT further bonds parted beyond its top.", "rev-vdW-DF2": [0.68, 1.25, 0.1, 2.4, 4.0], "r²SCAN+rVV10": [0.66, 1.25, 0.0, 2.4, 4.0], "optB88-vdW": [0.65, 1.22, 0.4, 2.7, 4.3], "RPBE": [0.43, 1.01, 2.7, 4.5, 5.9], "bonds_at_the_saddle": "Mo–N 2.85 Å", "log10_prefactor": 13.4}, {"step": "MoO2(NH2)Br2* → MoO2(NH2)Br* + Br*", "times": "8", "rev-vdW-DF2": [-1.36, 0.08, 11.7, 11.8, 11.9], "r²SCAN+rVV10": [-1.35, 0.12, 11.3, 11.5, 11.6], "optB88-vdW": [-1.31, 0.07, 11.8, 11.9, 12.0], "RPBE": [-1.02, 0.06, 11.9, 12.0, 12.1], "bonds_at_the_saddle": "Mo–Br 3.19 Å", "log10_prefactor": 12.5}, {"step": "MoO2(NH2)Br* → MoO2(NH)Br* + H*", "times": "8", "rev-vdW-DF2": [0.42, 1.52, -1.1, 1.5, 3.2], "r²SCAN+rVV10": [0.44, -2.1, 0.6, 2.5], "optB88-vdW": [0.46, 1.56, -1.4, 1.2, 3.0], "RPBE": [0.53, 1.58, -1.7, 1.0, 2.8], "bonds_at_the_saddle": "N–H 1.49 Å", "log10_prefactor": 14.9}, {"step": "MoO2(NH)Br* → MoO2NBr* + H*", "times": "8", "rev-vdW-DF2": [0.3, -2.3, 0.4, 2.4], "r²SCAN+rVV10": [0.32, 1.75, -3.7, -0.7, 1.4], "optB88-vdW": [0.33, 1.64, -2.6, 0.2, 2.2], "RPBE": [0.33, 1.61, -2.3, 0.5, 2.4], "bonds_at_the_saddle": "N–H 1.50 Å", "log10_prefactor": 14.7}, {"step": "MoO2NBr* → MoO2Br* + N*", "times": "7", "rev-vdW-DF2": [-0.29, 0.92, 3.4, 5.1, 6.3], "r²SCAN+rVV10": [-0.08, 0.99, 2.6, 4.5, 5.8], "optB88-vdW": [-0.24, 0.88, 3.7, 5.4, 6.5], "RPBE": [-0.22, 0.81, 4.5, 6.0, 7.1], "bonds_at_the_saddle": "Mo–N 3.22 Å", "log10_prefactor": 13.2}, {"step": "MoO2NBr* → MoO2N* + Br*", "rev-vdW-DF2": [-0.38, 0.02, 12.3, 12.4, 12.4], "r²SCAN+rVV10": [-0.29, 0.02, 12.3, 12.3, 12.4], "optB88-vdW": [-0.34, 0.02, 12.4, 12.4, 12.4], "RPBE": [-0.23, 0.03, 12.2, 12.3, 12.3], "bonds_at_the_saddle": "Mo–Br 3.25 Å", "log10_prefactor": 12.5}, {"step": "MoO2Br* + Br* → MoO2Br2*, with no saddle by assumption", "times": "7", "note": "Many starts of MoO2Br2* fell apart as they relaxed on the learned potential PET-MAD, so the simulation lets it split and rejoin with no saddle, beside any path that has one. DFT didn't test that.", "reaction_energy_eV": {"rev-vdW-DF2": -0.09, "r²SCAN+rVV10": -0.17, "optB88-vdW": -0.11, "RPBE": -0.13}}, {"step": "MoO2N* → MoON* + O*", "rev-vdW-DF2": [0.74, 1.13, 1.2, 3.3, 4.8], "r²SCAN+rVV10": [0.83, 1.19, 0.6, 2.8, 4.4], "optB88-vdW": [0.72, 1.09, 1.7, 3.7, 5.1], "RPBE": [0.91, 1.27, -0.2, 2.2, 3.8], "bonds_at_the_saddle": "Mo–O 2.48 Å", "log10_prefactor": 13.3}, {"step": "MoON* → MoN(s) + O*, as at a kink, with no saddle by assumption", "reaction_energy_eV": {"rev-vdW-DF2": -0.82, "r²SCAN+rVV10": -0.78, "optB88-vdW": -0.75, "RPBE": -0.5}}, {"step": "2 H* → H2*", "times": "8", "rev-vdW-DF2": [0.37, 0.56, 6.6, 7.8, 8.6], "r²SCAN+rVV10": [0.29, 0.45, 7.8, 8.8, 9.4], "optB88-vdW": [0.26, 0.44, 7.8, 8.8, 9.4], "RPBE": [0.26, 0.42, 8.0, 8.9, 9.6], "bonds_at_the_saddle": "H–H 1.35 Å", "log10_prefactor": 12.7}, {"step": "H2* → H2(g)", "times": "8", "rev-vdW-DF2": [0.58, 0.58, 9.6, 10.5, 11.2], "r²SCAN+rVV10": [0.69, 0.69, 8.4, 9.5, 10.3], "optB88-vdW": [0.55, 0.55, 9.9, 10.7, 11.3], "RPBE": [0.33, 0.33, 12.3, 12.7, 13.0], "log10_prefactor": 15.6}, {"step": "2 N* → N2*", "times": "7/2", "rev-vdW-DF2": [1.16, 2.63, -15.4, -10.5, -7.1], "r²SCAN+rVV10": [1.11, 2.58, -14.9, -10.0, -6.7], "optB88-vdW": [1.17, 2.56, -14.7, -9.9, -6.6], "RPBE": [1.05, 2.5, -14.0, -9.3, -6.1], "bonds_at_the_saddle": "N–N 2.15 Å", "log10_prefactor": 12.6}, {"step": "N2* → N2(g)", "times": "7/2", "rev-vdW-DF2": [1.45, 1.45, 1.8, 4.4, 6.2], "r²SCAN+rVV10": [1.52, 1.52, 1.1, 3.8, 5.7], "optB88-vdW": [1.38, 1.38, 2.6, 5.0, 6.8], "RPBE": [0.55, 0.55, 11.4, 12.3, 12.9], "log10_prefactor": 17.1}]}]}, "competing_reactions": {"fastest_steps_of_each_reactant_and_ligand": {"MoO2Br2*": [{"step": "MoO2Br2* → MoO2Br* + Br*, with no saddle by assumption", "note": "Many starts of MoO2Br2* fell apart as they relaxed on the learned potential PET-MAD, so the simulation lets it split and rejoin with no saddle, beside any path that has one. DFT didn't test that.", "reaction_energy_eV": {"rev-vdW-DF2": 0.09, "r²SCAN+rVV10": 0.17, "optB88-vdW": 0.11, "RPBE": 0.13}}, {"step": "MoO2Br2* → MoO2Br* + Br*", "rev-vdW-DF2": [0.09, 0.18, 10.8, 11.1, 11.4], "r²SCAN+rVV10": [0.17, 0.18, 10.8, 11.1, 11.4], "optB88-vdW": [0.11, 0.17, 10.9, 11.2, 11.4], "RPBE": [0.13, 0.2, 10.6, 11.0, 11.2], "bonds_at_the_saddle": "Mo–Br 3.31 Å", "log10_prefactor": 12.7}, {"step": "MoO2Br2* → MoOBr2* + O*", "values": "as above"}, {"step": "MoO2Br2* → MoO2Br2(g)", "rev-vdW-DF2": [5.51, 5.51, -39.1, -29.0, -22.0], "r²SCAN+rVV10": [6.13, 6.13, -45.7, -34.4, -26.6], "optB88-vdW": [5.53, 5.53, -39.3, -29.2, -22.1], "RPBE": [3.61, 3.61, -18.9, -12.3, -7.8], "log10_prefactor": 19.5}], "NH3*": [{"step": "NH3* + O* → NH2* + OH*", "values": "as above"}, {"step": "NH3* + NH* → 2 NH2*", "rev-vdW-DF2": [0.03, 0.74, 5.2, 6.3, 7.1], "r²SCAN+rVV10": [-0.11, 0.61, 6.5, 7.4, 8.0], "optB88-vdW": [0.01, 0.73, 5.3, 6.4, 7.2], "RPBE": [0.04, 0.69, 5.6, 6.7, 7.4], "bonds_at_the_saddle": "N–H 1.39 Å, N–H 1.22 Å", "log10_prefactor": 12.8}, {"step": "NH3* + N* → NH2* + NH*", "rev-vdW-DF2": [-0.19, 0.85, 4.3, 5.6, 6.5], "r²SCAN+rVV10": [-0.21, 0.8, 4.8, 6.0, 6.9], "optB88-vdW": [-0.2, 0.87, 4.0, 5.3, 6.3], "RPBE": [-0.06, 0.88, 3.9, 5.3, 6.2], "bonds_at_the_saddle": "N–H 1.20 Å, N–H 1.45 Å", "log10_prefactor": 13.0}, {"step": "NH3* → NH3(g)", "rev-vdW-DF2": [1.28, 1.28, 2.6, 4.8, 6.3], "r²SCAN+rVV10": [1.35, 1.35, 1.9, 4.2, 5.7], "optB88-vdW": [1.3, 1.3, 2.5, 4.7, 6.2], "RPBE": [0.73, 0.73, 8.5, 9.7, 10.4], "log10_prefactor": 16.1}, {"step": "NH3* → NH2* + H*", "rev-vdW-DF2": [-0.25, 1.12, 2.8, 4.5, 5.7], "r²SCAN+rVV10": [-0.26, 1.17, 2.3, 4.1, 5.3], "optB88-vdW": [-0.2, 1.15, 2.4, 4.2, 5.4], "RPBE": [-0.05, 1.24, 1.5, 3.4, 4.8], "bonds_at_the_saddle": "N–H 1.48 Å", "log10_prefactor": 14.3}]}, "the_precursor_alone": {"about": "One dose and purge of the precursor on the clean face at 400 °C, in rev-vdW-DF2's simulation.", "gases_given_off_less_taken_up_per_nm2": {"MoO2Br2(g)": -2.9, "MoOBr3(g)": 0.011}, "left_on_each_nm2": {"N*": 5.0, "MoO2Br2*": 2.8}, "one_of_its_routes": "MoO2Br2(g) → MoO2Br2*", "steps": [{"step": "MoO2Br2(g) → MoO2Br2*", "values": "as above"}]}, "by_thermodynamics": {"about": "Each reactant's most favourable overall reaction by itself or with the film, whatever its rate, among the calculated solids and this network's gases, by rev-vdW-DF2's free energy at 300 °C.", "MoO2Br2": {"reaction": "Mo2N(s) + MoO2Br2(g) → MoBr2(s) + MoO2(s) + MoN(s)", "electronic energy, and free energy at 200, 300 and 400 °C with each gas at 1 bar, in eV": {"rev-vdW-DF2": [-2.52, -1.26, -1.01, -0.76], "r²SCAN+rVV10": [-3.03, -1.77, -1.52, -1.27], "optB88-vdW": [-2.8, -1.54, -1.29, -1.05], "RPBE": [-0.66, 0.6, 0.85, 1.1]}, "agreement": "The functionals disagree on the sign at 300 °C, where they differ by up to 2.37 eV, or 203% of its mean size."}, "NH3": {"reaction": "Mo2N(s) + NH3(g) → 2 MoN(s) + 3/2 H2(g)", "electronic energy, and free energy at 200, 300 and 400 °C with each gas at 1 bar, in eV": {"rev-vdW-DF2": [-0.3, -0.66, -0.67, -0.69], "r²SCAN+rVV10": [-0.24, -0.6, -0.61, -0.63], "optB88-vdW": [-0.39, -0.75, -0.76, -0.78], "RPBE": [0.36, 0.0, -0.01, -0.03]}, "agreement": "The functionals agree on the sign at 300 °C, where they differ by up to 0.75 eV, or 146% of its mean size."}}, "decomposition_in_the_gas": {"method": "Single points in Gaussian bases in our DFT code, on PBE0-D3(BJ) structures, for the single steps that a search with the learned potential OrbMol-v2 found likeliest. Saddles have transition-state theory's rates, and bonds that break without one a ceiling, from rejoining at every collision. The rates are for 10 Pa of the vapour in 100 Pa of N2, and are forward ones alone, so less is lost where the products rejoin. Surfaces, chains and routes of several steps aren't counted, and can be far faster. Against 5 measured rates of silanes' and aluminium alkyls' eliminations at high pressure, the rates were off by a mean factor of 18.1 in ωB97M-V, 19.8 in PBE0-D3(BJ) and 86.0 in r²SCAN-D4. As free-energy barriers, in ωB97M-V, 8 differences between them of over 0.2 eV (0.68 on average) were 29% off, and 100% had the right sign. So ωB97M-V missed our pass mark (tenfold, with differences under 50% off and 85% right in sign). No transition metal's rate was checked, nor the slowing at low pressure. These rates aren't in the simulation.", "MoO2Br2": {"fastest_at_400_°C": "MoO2Br2 → MoO2Br + Br", "log10 of a ceiling on the calculated channels' forward rate per second at 200, 300 and 400 °C": {"ωB97M-V": [-20.3, -14.4, -10.3], "PBE0-D3(BJ)": [-22.4, -16.1, -11.7], "r²SCAN-D4": [-24.1, -17.5, -12.9], "ωB97M(2)": [-22.9, -16.5, -12.0], "CCSD(T)": [-22.0, -15.8, -11.5]}}, "NH3": {"fastest_at_400_°C": "NH3 → NH2 + H", "log10 of a ceiling on the calculated channels' forward rate per second at 200, 300 and 400 °C": {"ωB97M-V": [-38.2, -29.6, -23.6], "PBE0-D3(BJ)": [-36.8, -28.6, -22.7], "r²SCAN-D4": [-36.3, -28.1, -22.3], "ωB97M(2)": [-38.4, -29.8, -23.8], "CCSD(T)": [-37.9, -29.4, -23.5]}}}}, "simulated_growth": {"about": "Simulated every 25 °C. Growth is the metal's atoms a nm² in the last cycle, and counts from 0.15. It's unlimited, as in chemical vapour deposition, if it's over 30 or if a dose of the precursor by itself still deposits over a quarter as much after 200 to 1,900 s of it, on the shared steps, which lack any traps or routes that this cycle's add. That deposit may then still be changing, by tenfold or more. What one reactant deposits otherwise is named at about that share, and etching is a net loss of the metal. Such rates assume an endless supply of gas. Self-limited growth needn't be saturated, since the cycle may clear the residues that stop a reactant by itself. A window is where growth is self-limited, the metal's share of the deposit is within 9 at.% of the film's, the precursor doesn't go on depositing with its residues, and no foreign solid is named. One is named only if it's favoured at the end of every dose (in unlimited growth, of the precursor's), among the elements and the incomplete set of compounds, nearly all binary, that were calculated. The face also has to hold over one atom a nm² of each of its foreign elements, even if only in whole ligands, so a solid may be favoured within a window too. Of several, the one that gains most for each of its atoms is named, though another may be more stable. All four functionals put every checked deposition from a halide, a carbonyl or RuO4 too far uphill, by about half of its enthalpy's mean size, so a lack of growth, or etching, may be false even where they agree.", "doubt": "On a nitride the model has only some of the states through which a real cycle may run, and the metal has to lose its halogens and organic ligands before it joins the film. That can decide the outcome, so a lack of growth may be false. In rev-vdW-DF2 a deposit of another composition grows at 450 to 600 °C, which doesn't count as the film. At 450 °C the solids gain 1.0 N for each Mo. MoO2Br or MoOBr2 leaves as fast as its vapour pressure in the model allows at 475 °C in rev-vdW-DF2; 375 and 500 to 550 °C in r²SCAN+rVV10; 500 to 525 °C in optB88-vdW. That rate is an upper bound, and the pressure can be several powers of ten off, so any etching, onset or end of growth there is unsure. Near or below the simulated amounts of N*, DFT's layers rebuild the face or react, so their saturation is unsure, and a real face may go on reacting.", "rev-vdW-DF2": {"outcomes": {"50 to 425 °C": "no growth of Mo2N", "450 to 600 °C": "self-limited growth, off the film's composition", "625 °C": "no growth of Mo2N", "650 °C": "etching"}, "°C": [100, 150, 200, 250, 300, 350, 400], "Mo in a cycle": [0, 0, 0, 0, 0.019, 0.03, 0.1], "N in a cycle": [0, 0, 0, 0, 0.019, 0.03, 0.1], "Mo from the precursor alone": [0, 0, 0, 0, 0, 0, 0], "still_changing_in_the_last_cycle": "50 °C", "at_400_°C_where_the_cycles_give_no_growth": {"left_on_each_nm2": {"N*": 11, "Br*": 2.1, "O*": 0.99, "MoO2NBr*": 0.91}, "most_limiting_step": "2 OH* → H2O* + O*, in the dose and purge of NH3. Its barrier on the bare face is 0.31 eV. Made ten times faster both ways, it raises the growth a few cycles later from 0.1 to 0.36, the most of 16 tried that pile up no residue. Over the last 20 of 200 more cycles the mean growth is 0.36 with that haste, and 0.1 without."}}, "r²SCAN+rVV10": {"outcomes": {"50 °C": "no growth of Mo2N, with solid MoO2 favoured", "75 to 450 °C": "no growth of Mo2N", "475 to 600 °C": "self-limited growth, off the film's composition", "625 °C": "no growth of Mo2N", "650 °C": "etching"}, "°C": [100, 150, 200, 250, 300, 350, 400], "Mo in a cycle": [0, 0, 0, 0, 0, 0.0055, 0.032], "N in a cycle": [0, 0, 0, 0, 0, 0.0055, 0.032], "Mo from the precursor alone": [0, 0, 0, 0, 0, 0, 0], "still_changing_in_the_last_cycle": "75 °C", "at_400_°C_where_the_cycles_give_no_growth": {"left_on_each_nm2": {"N*": 11, "Br*": 1.7, "MoO2NBr*": 1.5, "O*": 0.7}, "most_limiting_step": "2 OH* → H2O* + O*, in the dose and purge of NH3. Its barrier on the bare face is 0.37 eV. Made ten times faster both ways, it raises the growth a few cycles later from 0.032 to 0.12, the most of 21 tried that pile up no residue. Over the last 20 of 200 more cycles the mean growth is 0.12 with that haste, and 0.032 without."}}, "optB88-vdW": {"outcomes": {"50 °C": "no growth of Mo2N, with solid MoO2 favoured", "75 to 525 °C": "no growth of Mo2N", "550 to 575 °C": "self-limited growth, off the film's composition", "600 °C": "no growth of Mo2N", "625 to 650 °C": "etching"}, "°C": [100, 150, 200, 250, 300, 350, 400], "Mo in a cycle": [0, 0, 0, 0, 0, 0.008, 0.016], "N in a cycle": [0, 0, 0, 0, 0, 0.008, 0.016], "Mo from the precursor alone": [0, 0, 0, 0, 0, 0, 0], "at_400_°C_where_the_cycles_give_no_growth": {"left_on_each_nm2": {"N*": 11, "Br*": 1.8, "O*": 1.2, "MoO2NBr*": 1.0}, "most_limiting_step": "2 OH* → H2O* + O*, in the dose and purge of NH3. Its barrier on the bare face is 0.32 eV. Made ten times faster both ways, it raises the growth a few cycles later from 0.016 to 0.07, the most of 18 tried that pile up no residue. Over the last 20 of 200 more cycles the mean growth is 0.07 with that haste, and 0.016 without."}}, "RPBE": {"outcomes": {"50 to 450 °C": "no growth of Mo2N", "475 to 525 °C": "etching", "550 to 575 °C": "etching; a dose converts or removes nearly all of the main solid within reach, so the amounts may depend on that assumed depth", "600 °C": "etching", "625 to 650 °C": "etching; a dose converts or removes nearly all of the main solid within reach, so the amounts may depend on that assumed depth"}, "°C": [100, 150, 200, 250, 300, 350, 400], "Mo in a cycle": [0, 0, 0, 0, 0, 0, -0.021], "N in a cycle": [0, 0, 0.038, 0, 0, 0, -0.01], "Mo from the precursor alone": [0, 0, 0, 0, 0, -0.0099, -0.049], "at_400_°C_where_the_cycles_give_no_growth": {"left_on_each_nm2": {"N*": 11, "MoO2N*": 3.2, "Br*": 0.66, "MoO2*": 0.14}}}, "rev-vdW-DF2, if every adsorbate crowds every other": {"50 to 125 °C": "no growth of Mo2N", "150 to 250 °C": "no growth of Mo2N, with solid MoO2 favoured", "275 to 400 °C": "no growth of Mo2N", "425 °C": "no growth of Mo2N; the precursor by itself deposits more if its residues can form MoO2", "450 to 650 °C": "self-limited growth, off the film's composition"}, "rev-vdW-DF2, if a metal atom can join or leave the film with one halogen, as at a kink": {"50 to 425 °C": "no growth of Mo2N", "450 to 600 °C": "self-limited growth, off the film's composition", "625 °C": "no growth of Mo2N", "650 °C": "etching"}}, "one_simulated_cycle": {"about": "Cycle 5 of rev-vdW-DF2's simulation at 450 °C, on each nm². Only the largest amounts are given.", "doses": [{"dose": "MoO2Br2", "gases_given_off_less_taken_up": {"MoO2Br2(g)": -1.1, "N2(g)": 0.69, "MoOBr3(g)": 0.29, "Br2(g)": 0.038, "Br(g)": 0.0051}, "left_after_its_purge": {"N*": 10, "MoO2Br2*": 2.1, "O*": 1.0, "Br*": 0.57, "MoO2NBr*": 0.14, "MoO2N*": 0.12}, "change_in_solids": {}}, {"dose": "NH3", "gases_given_off_less_taken_up": {"H2(g)": 290, "NH3(g)": -200, "N2(g)": 97, "H2O(g)": 0.67, "MoO2Br2(g)": 0.59, "HBr(g)": 0.008}, "left_after_its_purge": {"N*": 11, "Br*": 2.5, "MoO2N*": 0.81, "O*": 0.7, "MoO2Br2*": 0.42, "MoO2NBr*": 0.37}, "change_in_solids": {"MoN(s)": 0.18}}]}, "simulated_window_up_to_400_°C": {"rev-vdW-DF2": "none", "r²SCAN+rVV10": "none", "optB88-vdW": "none", "RPBE": "none", "agreement": "No functional has one.", "rev-vdW-DF2, if every adsorbate crowds every other": "none", "rev-vdW-DF2, if the steps whose tops weren't found have no barrier": "none", "rev-vdW-DF2, if a metal atom can join or leave the film with one halogen, as at a kink": "none"}}